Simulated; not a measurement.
{"formula": "Ca2MnWN4", "space_group": "Pmn2_1", "property": "effective masses", "method": {"name": "r²SCAN without spin–orbit coupling or phonons, as the bare bands' conductivity masses, averaged over each edge's carriers at 300 K", "program": "The DFT code and BoltzTraP2 26.3.1", "known_error": "We have no test on magnets or on bands as narrow as its holes', whose masses depend strongly on the functional, and whose real carriers often hop as small polarons."}, "notes": ["A carrier's mass is the harmonic mean over directions.", "The distance to the next band is the least at one k-point, among the states within 0.1 eV of the edge.", "The masses are averaged over magnetic domains.", "Spin–orbit coupling on its heavy atoms can change the masses markedly.", "The moments are held in their order, which a real crystal may have lost at 300 K. Another order, even of nearly the same energy, can halve or double a heavy mass.", "The remaining notes are on the crystal's structure and ground state.", "r²SCAN can choose the wrong magnetic order, or give one to a crystal that really has none."], "caution": "The crystal's structure or ground state is in some doubt; see the notes after the results.", "values": {"electron_mass_mₑ": 1.9, "electron_masses_by_direction_mₑ": {"along a": 1.8, "along c": 1.8, "along b": 1.9}, "electron_density_of_states_mass_mₑ": 2.5, "effective_density_of_conduction_states_at_300_K_per_cm3": 1e+20, "distance_to_the_next_conduction_band_of_its_spin_eV": 0.0, "hole_mass_mₑ": 9.8, "hole_masses_by_direction_mₑ": {"along a": 5.5, "along c": 13, "along b": 21}, "hole_density_of_states_mass_mₑ": 9.1, "effective_density_of_valence_states_at_300_K_per_cm3": 6.9e+20, "distance_to_the_next_valence_band_of_its_spin_eV": 0.0}, "structure": {"cell": {"a": 7.095, "b": 6.337, "c": 5.435}, "sites": [["Ca", "4b", 0.2475, 0.1811, 0], ["Mn", "2a", 0, 0.3327, 0.4887], ["W", "2a", 0, 0.6608, 0.9772], ["N", "2a", 0, 0.3939, 0.119], ["N", "2a", 0, 0.628, 0.6397], ["N", "4b", 0.2266, 0.8079, 0.0504]], "relaxed_in": "r²SCAN", "starting_structure": "a calculated one from the Alexandria database"}, "ground_state": {"method": "r²SCAN", "program": "dft", "energy_above_hull_meV_per_atom": 21, "magnetic_order": "antiferromagnetic"}, "notes_on_the_results": {"notes": ["The magnetic cell is twice as large as the crystal's primitive cell. That folds the bands, so the next band can be the same one, brought from another wavevector.", "The remaining notes are on the crystal's structure and ground state.", "Without a U, the gap in r²SCAN of a compound with moments on an open d shell can be several times too narrow."]}, "run_times": {"this_property": ["r²SCAN single point with band energies, 7 runs (32 atoms, 90 k-points, spin-polarised): from 42 s (bands at 1 k-point) to 6.5 min (bands at 320 k-points) on 16 vCPUs (AMD EPYC), summing to 26 min.", "BoltzTraP2, band interpolation and Boltzmann transport (32 atoms, 22 bands, 616 irreducible k-points): 30 s on 4 vCPUs (AMD EPYC).", "Together these used 7.0 vCPU-hours."]}}